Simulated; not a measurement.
{"formula": "BiSiTe3", "space_group": "R-3", "property": "Seebeck coefficient against doping and temperature", "of": {"carriers": "electrons"}, "method": {"name": "Boltzmann equation at a constant relaxation time, on HSE06's bands with spin–orbit coupling, as our own script fitted them to its levels and r²SCAN's", "program": "The DFT code and BoltzTraP2 26.3.1", "known_error": "In our tests on 16 doped crystals with gaps under 1 eV in r²SCAN, it missed 66 measured coefficients by 20 μV/K in the median, and nine in ten by under 70."}, "notes": ["BoltzTraP2 interpolated the bands from 122 k-points that symmetry leaves distinct, and misses further points near the edges by about 2 meV.", "The undoped values hang on the gap, and the coefficient above all on the assumption that electrons and holes have the same relaxation time. At 300 K they hold only for a perfect crystal, since a real one's defects can outnumber so few carriers.", "Each mass is that of one parabolic band with as many electrons and the same conductivity or Seebeck coefficient. Those are of the electrons alone, and count the undoped crystal's own among them.", "The values without an axis are for grains of all orientations side by side.", "While one sign of carrier conducts, the coefficient depends on how the relaxation time changes with energy, and not on its length. The second set of values has scattering in proportion to the density of states, which in doped crystals missed measurements by more, nearly always falling short, and sometimes had the wrong sign.", "Doping only moves the Fermi level in the static crystal's bands, which is crude at 10²¹ per cm³. Phonon drag and polarons are left out, and whether the crystal can be so doped or so heated isn't calculated.", "The remaining notes are on the crystal's structure and ground state.", "The ground state's two gaps alone don't show whether spin–orbit coupling has inverted the bands.", "Without spin–orbit coupling, the gap in r²SCAN+rVV10 of a compound of Pb, Bi or Po can be far wider than the real one, as it is in PbTe and Bi₂Te₃.", "With spin–orbit coupling a gap in r²SCAN+rVV10 is usually too narrow, unless the bands are inverted, so it needn't be nearer the real one than the gap without."], "caution": "Some of these results are doubtful; see the notes after them.", "structure": {"cell": {"a": 7.302, "c": 21.84}, "sites": [["Bi", "6c", 0, 0, 0.1671], ["Si", "6c", 0, 0, 0.4471], ["Te", "18f", 0.002, 0.3272, 0.591]], "relaxed_in": "r²SCAN+rVV10", "starting_structure": "a calculated one from the Open Quantum Materials Database"}, "values": {"net_doping_per_cm3": [1e+18, 1e+19, 1e+20, 1e+21], "seebeck_coefficient_microvolt_per_K": {"300 K": [-264, -114, -55, null], "600 K": [-366, -218, -110, null], "900 K": [-160, -278, -160, null]}, "seebeck_coefficient_with_scattering_by_density_of_states_microvolt_per_K": {"300 K": [-189, -42, 19, null], "600 K": [-279, -111, 5, null], "900 K": [-204, -168, -29, null]}, "seebeck_coefficient_by_axis_microvolt_per_K": {"a": {"300 K": [-266, -116, -55, null], "600 K": [-376, -219, -110, null], "900 K": [-221, -284, -157, null]}, "c": {"300 K": [-238, -82, -39, null], "600 K": [-203, -181, -135, null], "900 K": [261, -162, -234, null]}}, "conductivity_over_relaxation_time_1e18_per_ohm_m_s": {"300 K": [0.2, 1.6, 8.7, null], "600 K": [0.15, 1.2, 7.7, null], "900 K": [0.36, 0.98, 6.7, null]}, "conductivity_over_relaxation_time_by_axis_1e18_per_ohm_m_s": {"a": {"300 K": [0.28, 2.3, 13, null], "600 K": [0.21, 1.8, 11, null], "900 K": [0.48, 1.4, 9.6, null]}, "c": {"300 K": [0.039, 0.26, 0.75, null], "600 K": [0.026, 0.17, 0.77, null], "900 K": [0.14, 0.15, 0.89, null]}}, "undoped_seebeck_coefficient_microvolt_per_K": {"300 K": -326, "600 K": -176, "900 K": -92}, "undoped_seebeck_coefficient_with_scattering_by_density_of_states_microvolt_per_K": {"300 K": -500, "600 K": -287, "900 K": -188}, "undoped_seebeck_coefficient_by_axis_microvolt_per_K": {"a": {"300 K": -464, "600 K": -268, "900 K": -166}, "c": {"300 K": 395, "600 K": 345, "900 K": 314}}, "undoped_conductivity_over_relaxation_time_1e18_per_ohm_m_s": {"300 K": 0.00035, "600 K": 0.048, "900 K": 0.34}, "undoped_conductivity_over_relaxation_time_by_axis_1e18_per_ohm_m_s": {"a": {"300 K": 0.00044, "600 K": 0.061, "900 K": 0.43}, "c": {"300 K": 0.00017, "600 K": 0.021, "900 K": 0.16}}, "undoped_carriers_of_each_sign_per_cm3": {"300 K": 1200000000000000.0, "600 K": 2.4e+17, "900 K": 2.2e+18}, "fermi_level_above_the_conduction_band_bottom_eV": {"300 K": [-0.01, 0.08, 0.25, null], "600 K": [-0.09, 0.04, 0.21, null], "900 K": [-0.15, -0.04, 0.17, null]}, "conductivity_mass_in_electron_masses": {"300 K": [0.14, 0.17, 0.33, null], "600 K": [0.2, 0.23, 0.36, null], "900 K": [0.29, 0.31, 0.42, null]}, "seebeck_mass_in_electron_masses": {"300 K": [0.16, 0.2, 0.4, null], "600 K": [0.23, 0.26, 0.44, null], "900 K": [0.34, 0.35, 0.48, null]}, "highest_power_factor_over_relaxation_time_1e10_W_per_m_K2_s": {"300 K": 3.2, "600 K": 11, "900 K": 19}, "doping_at_that_power_factor_per_cm3": {"300 K": 4e+20, "600 K": 3e+20, "900 K": 3e+20}, "seebeck_coefficient_at_that_power_factor_microvolt_per_K": {"300 K": -40, "600 K": -78, "900 K": -114}, "with_a_coefficient_of_at_least_100_microvolt_per_K": {"highest_power_factor_over_relaxation_time_1e10_W_per_m_K2_s": {"300 K": 2.2, "600 K": 9.9}, "doping_at_that_power_factor_per_cm3": {"300 K": 1e+19, "600 K": 1e+20}, "seebeck_coefficient_at_that_power_factor_microvolt_per_K": {"300 K": -100, "600 K": -100}}, "gap_of_these_bands_eV": 0.39}, "ground_state": {"method": "r²SCAN+rVV10", "program": "dft", "energy_above_hull_meV_per_atom": 0, "magnetic_order": "none"}, "notes_on_the_results": {"notes": ["The bands are r²SCAN's, corrected by a fit to HSE06's own levels at 34 k-points. Near the edges the fit misses a point that is left out of it by about 1 meV, on average.", "The bands have a gap of 0.39 eV, against a gap of 0.29 eV in r²SCAN with spin–orbit coupling.", "Within 0.3 eV of their bottom, the conduction bands have minima at the zone-boundary point k = (0, 0, 1.5) (one valley). Here k is in the reciprocal axes of the conventional cell. Valleys with a barrier of under 15 meV between them count as one.", "The undoped crystal's own electrons and holes change the coefficient by 10 μV/K or more up to 10¹⁸ per cm³ at 600 K and up to 10¹⁹ at 900 K, and the second set's often at heavier doping and lower temperature too. Those values hang on the gap, and on giving electrons and holes the same relaxation time.", "A null Seebeck coefficient at one doping is where the Fermi level would lie over 0.5 eV beyond the gap, which wasn't calculated.", "The highest power factor is sought among the dopings of 10¹⁷ to 10²¹ per cm³ that give the coefficient the carriers' own sign, and leave the Fermi level within 0.5 eV of the gap. At 300 and 600 K its coefficient is under 100 μV/K in size, so the carriers' own conduction of heat would leave a poor thermoelectric."]}, "run_times": {"this_property": ["r²SCAN single point, 2 runs (10 atoms): 7 s (32 k-points) and 12 s (5×5×5 k-mesh) on 4 vCPUs (AMD EPYC).", "r²SCAN single point with band energies, 2 runs (10 atoms, 32 k-points): 7 s (bands at 4 k-points) and 21 s (bands at 51 k-points) on 4 vCPUs (AMD EPYC).", "r²SCAN+SOC single point with band energies, 5 runs (10 atoms, 32 k-points): from 9 s (bands at 4 k-points) to 43 s (bands at 100 k-points) on 16 vCPUs (AMD EPYC), summing to 1.7 min.", "Gaussian-process model of a hybrid's correction to the bands, 3 runs: 1 to 2 s each on 4 vCPUs (AMD EPYC), summing to 5 s.", "HSE06+SOC single point with band energies, 2 runs (10 atoms, 16 k-points, light settings): 82 s (bands at 12 k-points) and 2.1 min (bands at 18 k-points) on 32 vCPUs (AMD EPYC).", "BoltzTraP2, band interpolation and Boltzmann transport (10 atoms, 5 bands, 122 irreducible k-points): 9 s on 4 vCPUs (AMD EPYC).", "BoltzTraP2, band interpolation and search for valleys (10 atoms, 5 bands, 122 irreducible k-points): 7 s on 4 vCPUs (AMD EPYC).", "Together these used 2.4 vCPU-hours."]}}